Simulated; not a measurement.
{"formula": "ErNi2P2", "space_group": "I4/mmm", "property": "Bader charges", "method": {"name": "r²SCAN, with Bader's analysis of the density", "program": "our DFT code", "known_error": "In our tests on ten compounds of lanthanides with 4f in the core, our DFT code's charge on the lanthanide was 0.03 to 0.08 e higher than VASP's, and no other element's differed by more."}, "notes": ["A Bader charge is not an oxidation state: in a salt it's usually smaller, and in an alloy it also counts how the atoms share the space.", "Our own script averages the atoms' charges, and gives any maximum of the density on a bond between two like atoms of a non-metal or metalloid to those atoms.", "Electrons between the atoms, as in an electride, count as an atom's unless the density has a maximum there.", "The remaining notes are on the crystal's structure and ground state.", "Er is calculated as trivalent, with its 4f electrons held in the core, so their moment and levels are left out. Its PAW file is pslibrary's, regenerated with an added f projector that was set by agreement with VASP."], "values": {"mean_charges_e": {"Er": 1.67, "Ni": -0.05, "P": -0.78}, "mean_basin_volumes_Å3": {"Er": 14.1, "Ni": 11.3, "P": 15.8}}, "structure": {"cell": {"a": 3.838, "c": 9.266}, "sites": [["Er", "2a", 0, 0, 0], ["Ni", "4d", 0, 0.5, 0.25], ["P", "4e", 0, 0, 0.3769]], "relaxed_in": "r²SCAN", "starting_structure": "a calculated one from the Materials Project"}, "ground_state": {"method": "r²SCAN", "program": "our DFT code", "energy_above_hull_meV_per_atom": 0, "magnetic_order_without_4f_moments": "none"}, "run_times": {"this_property": ["Our DFT code, r²SCAN single point with Bader charges (5 atoms, 1,600 k-points): 12 s on 4 vCPUs (AMD EPYC)."]}}